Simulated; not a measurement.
{"formula": "Rb2KAs2Cl9", "space_group": "P321", "property": "orbital make-up of the electronic states", "method": {"name": "r²SCAN+rVV10, with Löwdin's projections of the states", "program": "our DFT code", "known_error": "In our tests on 61 crystals, our DFT code and VASP agreed within 0.05 eV on a centre and 1 point on a share nine times in ten, but another choice of orbitals often changes a share by 10 to 60% of itself, and typically moves a centre by 0.1 eV, or by 0.3 for an early metal's d and 0.7 for a metal's p."}, "notes": ["Our DFT code projects the states on free atoms' orbitals, made orthogonal by Löwdin's method, and our own script averages over energy, so counts and shares are approximate.", "A shell's centre is the mean energy of the middle 80% of its filled states, over all its element's atoms, and its marks are the means around their 10% and 90% points. Its count includes its share of the bonds, so a formally empty shell has one too.", "Energies are from the valence-band top, and states are counted down to −17 eV. A shell may have gaps between its marks, so its centre is a mean and needn't be a level. Weight in a distant band can pull a mark far out, and the centre too.", "The shares of the highest filled and the lowest empty state are means over any states that are degenerate with them. Those within 0.3 eV can differ, since a flatter band nearby can outweigh that state.", "The rest of the states lies in shells that aren't named, such as most elements' outer s, or in no orbital, as between the atoms. Most metals' empty p shells aren't projected on, so their neighbours' counts and shares take in part of that weight.", "These states are calculated without spin–orbit coupling, which would split Rb 4p.", "The remaining notes are on the crystal's structure and ground state.", "The gap of a halide in r²SCAN+rVV10 is typically 25 to 35% too narrow, by our tests."], "values": {"filled_shells": {"Rb 4p": {"electrons_per_atom": 6.0, "centre_eV": -9.85, "lower_mark_eV": -9.9, "upper_mark_eV": -9.8}, "K 3p": {"electrons_per_atom": 6.0, "centre_eV": -12.93, "lower_mark_eV": -13.0, "upper_mark_eV": -12.9}, "As 4s": {"electrons_per_atom": 1.9, "centre_eV": -9.6, "lower_mark_eV": -16.2, "upper_mark_eV": -0.7}, "As 4p": {"electrons_per_atom": 2.3, "centre_eV": null, "lower_mark_eV": null, "upper_mark_eV": -3.4}, "Cl 3p": {"electrons_per_atom": 5.5, "centre_eV": -2.64, "lower_mark_eV": -4.8, "upper_mark_eV": -1.5}}, "shares_within_0.3_eV_of_the_valence_band_top_percent": {"Cl 3p": 73, "As 4s": 24, "As 4p": 2, "the rest": 1}, "shares_within_0.3_eV_of_the_conduction_band_bottom_percent": {"As 4p": 61, "Cl 3p": 26, "As 4s": 1, "the rest": 12}, "shares_of_the_highest_filled_state_percent": {"Cl 3p": 73, "As 4s": 26, "the rest": 1}, "shares_of_the_lowest_empty_state_percent": {"As 4p": 58, "Cl 3p": 25, "As 4s": 3, "the rest": 14}}, "structure": {"cell": {"a": 7.115, "c": 8.755}, "sites": [["Rb", "2d", "1/3", "2/3", 0.323], ["K", "1a", 0, 0, 0], ["As", "2d", "1/3", "2/3", 0.8094], ["Cl", "3e", 0.4675, 0, 0], ["Cl", "6g", 0.1619, 0.8147, 0.6657]], "relaxed_in": "r²SCAN+rVV10", "starting_structure": "a calculated one, made by putting other elements into a structure from the Materials Project or the Crystallography Open Database and relaxing it with the learned potential PET-OMat"}, "ground_state": {"method": "r²SCAN+rVV10", "program": "our DFT code", "energy_above_hull_meV_per_atom": 1, "magnetic_order": "none"}, "notes_on_the_results": {"notes": ["Part of As 4p lies far down, among the s bands, which pull its lower mark down to −15.1 eV, and can pull its centre too, which comes out at −6.08 eV, so neither is given as a value.", "The highest energy at which Rb 4p holds most of the states is −9.74 eV, and the next band begins 4.25 eV above that. The highest energy at which K 3p holds most of the states is −12.89 eV, and the next band begins 2.10 eV above that."]}, "run_times": {"this_property": ["Our DFT code, r²SCAN+rVV10 single point with density of states (14 atoms, 48 k-points, 567-point k-mesh for the density of states): 25 s on 16 vCPUs (AMD EPYC)."]}}